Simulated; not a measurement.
{"formula": "TiTaMn2", "space_group": "P4/mmm", "property": "electric field gradients and quadrupole couplings", "method": {"name": "r²SCAN", "program": "dft", "known_error": "In our tests on 74 crystals, none a known magnet or with a U, 83 quadrupole couplings lay typically 10% from the measured ones, but small ones can be far off, and in four salts with nearly degenerate d orbitals Fe's Mössbauer splittings were mostly 1.6 to 3 times too large."}, "notes": ["The gradients are for atoms at rest. Vzz is the tensor's principal value of largest size. A coupling is the size of eQVzz/h, for the isotope's tabulated quadrupole moment Q (Stone, IAEA, INDC(NDS)-0833, 2021).", "Spin–orbit coupling is left out, which can move the gradients at and beside Ta. In our tests it moved some heavy elements' by next to nothing, and Bi's in Bi₂Se₃ by over half.", "The gradients are those of the magnetic state, whose order, uneven filling of the orbitals or slight distortion can give a site a gradient or an asymmetry that the structure's symmetry forbids. Where it makes a site's atoms differ, the largest is given. An NQR line leaves out the hyperfine field of that order, which would split it.", "The remaining notes are on the crystal's structure and ground state.", "r²SCAN can give a metal moments that are too large, or that the real one lacks, and can choose the wrong order."], "caution": "Some of these results are doubtful; see the notes after them.", "values": {"sites": {"Ti": {"Vzz_1e21_V_per_m2": 0.39, "asymmetry": 0.0, "isotope": "49Ti", "quadrupole_coupling_size_MHz": 2.35, "highest_NQR_line_MHz": 0.504}, "Ta": {"Vzz_1e21_V_per_m2": -2.8, "asymmetry": 0.0, "isotope": "181Ta", "quadrupole_coupling_size_MHz": 215, "highest_NQR_line_MHz": 46.0}, "Mn": {"Vzz_1e21_V_per_m2": -0.52, "asymmetry": 0.44, "Vzz_axis": "at right angles to c", "isotope": "55Mn", "quadrupole_coupling_size_MHz": 4.12, "highest_NQR_line_MHz": 1.19}}}, "structure": {"cell": {"a": 4.258, "c": 3.013}, "sites": [["Ti", "1a", 0, 0, 0], ["Ta", "1c", 0.5, 0.5, 0], ["Mn", "2e", 0, 0.5, 0.5]], "relaxed_in": "r²SCAN", "starting_structure": "a calculated one from the Open Quantum Materials Database"}, "ground_state": {"method": "r²SCAN", "program": "dft", "energy_above_hull_meV_per_atom": 9, "magnetic_order": "ferrimagnetic"}, "notes_on_the_results": {"notes": ["By Löwdin's projections, Mn's d orbitals hold 6.00 electrons, and dxy + dx²−y² − (dxz + dyz)/2 − dz² is +0.03, with z along the axis of Vzz. These counts move charge from anions to cations, so they compare only between sites with like neighbours, and to about 0.03 electron. A positive imbalance makes Vzz more positive, but uneven p orbitals, which aren't counted, often outweigh it.", "At Ti and Ta, a coarser mesh of k-points may change the gradient by up to a quarter, or by 0.04 × 10²¹ V/m² where it is small."]}, "run_times": {"this_property": ["r²SCAN single point with electric field gradients, 2 runs (4 atoms, spin-polarised): 36 s (7,056 k-points) and 74 s (17,576 k-points) on 16 vCPUs (AMD EPYC).", "r²SCAN single point (4 atoms, 3,630 k-points, spin-polarised): 75 s on 4 vCPUs (AMD EPYC).", "Together these used 34 vCPU-minutes."]}}